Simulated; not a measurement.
{"formula": "Sr6IrAu3", "space_group": "P2_1/c", "property": "Bader charges", "method": {"name": "r²SCAN, with Bader's analysis of the density", "program": "our DFT code", "known_error": "In our tests on over 100 crystals, our DFT code's and VASP's mean charges of an element differed by 0.01 e in the median, and by about 0.3 e at most, in perchlorates, where our DFT code's match a calculation with all the electrons."}, "notes": ["A Bader charge is not an oxidation state: in a salt it's usually smaller, and in an alloy it also counts how the atoms share the space.", "Our own script averages the atoms' charges, and gives any maximum of the density on a bond between two like atoms of a non-metal or metalloid to those atoms.", "Electrons between the atoms, as in an electride, count as an atom's unless the density has a maximum there.", "The values leave out spin–orbit coupling."], "values": {"mean_charges_e": {"Sr": 1.25, "Ir": -2.41, "Au": -1.7}, "mean_basin_volumes_Å3": {"Sr": 24.1, "Ir": 49.0, "Au": 50.3}}, "structure": {"cell": {"a": 7.564, "b": 8.236, "c": 13.108, "beta": 122.54}, "sites": [["Sr", "4e", 0.0883, 0.0524, 0.2428], ["Sr", "4e", 0.237, 0.6928, 0.0747], ["Sr", "4e", 0.3793, 0.1716, 0.0635], ["Ir", "2a", 0, 0, 0], ["Au", "2d", 0.5, 0, 0.5], ["Au", "4e", 0.3091, 0.1079, 0.7603]], "relaxed_in": "r²SCAN", "starting_structure": "a calculated one from the Alexandria database"}, "ground_state": {"method": "r²SCAN", "program": "our DFT code", "energy_above_hull_meV_per_atom": 68, "magnetic_order": "none"}, "run_times": {"this_property": ["Our DFT code, r²SCAN single point with Bader charges (20 atoms, 140 k-points): 56 s on 16 vCPUs (Intel Xeon)."]}}